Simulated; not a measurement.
{"formula": "FeCuZn2", "space_group": "R-3m", "property": "electric field gradients and quadrupole couplings", "method": {"name": "r²SCAN", "program": "dft", "known_error": "In our tests on 74 crystals, none a known magnet or with a U, 83 quadrupole couplings lay typically 10% from the measured ones, but small ones can be far off, and in four salts with nearly degenerate d orbitals Fe's Mössbauer splittings were mostly 1.6 to 3 times too large."}, "notes": ["The gradients are for atoms at rest. Vzz is the tensor's principal value of largest size. A coupling is the size of eQVzz/h, for the isotope's tabulated quadrupole moment Q (Stone, IAEA, INDC(NDS)-0833, 2021).", "The gradients are those of the magnetic state, whose order, uneven filling of the orbitals or slight distortion can give a site a gradient or an asymmetry that the structure's symmetry forbids. Where it makes a site's atoms differ, the largest is given. An NQR line leaves out the hyperfine field of that order, which would split it.", "The remaining notes are on the crystal's structure and ground state.", "r²SCAN puts the magnetic metals Cr, Fe and Co too low in energy beside many of their compounds, so one that has been made can seem unstable, most of all where that element is among its competing phases.", "r²SCAN can give a metal moments that are too large, or that the real one lacks, and can choose the wrong order."], "caution": "Some of these results are doubtful; see the notes after them.", "values": {"sites": {"Fe": {"Vzz_1e21_V_per_m2": 3.81, "asymmetry": 0.0}, "Cu": {"Vzz_1e21_V_per_m2": 2.07, "asymmetry": 0.0, "Vzz_axis": "along c", "isotope": "63Cu", "quadrupole_coupling_size_MHz": 11.0, "highest_NQR_line_MHz": 5.5}, "Zn": {"Vzz_1e21_V_per_m2": -3.69, "asymmetry": 0.0, "isotope": "67Zn", "quadrupole_coupling_size_MHz": 10.9, "highest_NQR_line_MHz": 3.27}}}, "structure": {"cell": {"a": 2.625, "c": 25.414}, "sites": [["Fe", "3a", 0, 0, 0], ["Cu", "3b", 0, 0, 0.5], ["Zn", "6c", 0, 0, 0.2493]], "relaxed_in": "r²SCAN", "starting_structure": "a calculated one from the Alexandria database"}, "ground_state": {"method": "r²SCAN", "program": "dft", "energy_above_hull_meV_per_atom": 83, "magnetic_order": "antiferromagnetic"}, "notes_on_the_results": {"notes": ["At Cu, a coarser mesh of k-points changes the gradient by 6%.", "By Löwdin's projections, Cu's d orbitals hold 9.82 electrons, and dxy + dx²−y² − (dxz + dyz)/2 − dz² is +0.01, with z along the axis of Vzz. These counts move charge from anions to cations, so they compare only between sites with like neighbours, and to about 0.03 electron. A positive imbalance makes Vzz more positive, but uneven p orbitals, which aren't counted, often outweigh it.", "At Fe and Zn, a coarser mesh of k-points may change the gradient by up to a quarter, or by 0.04 × 10²¹ V/m² where it is small."]}, "run_times": {"this_property": ["r²SCAN single point with electric field gradients, 2 runs (8 atoms, spin-polarised): 47 s (1,728 k-points) and 86 s (4,096 k-points) on 16 vCPUs (Intel Xeon).", "r²SCAN single point (8 atoms, 2,700 k-points, spin-polarised): 65 s on 16 vCPUs (AMD EPYC).", "Together these used 53 vCPU-minutes."]}}